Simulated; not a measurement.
{"formula": "Sb2Te3", "space_group": "R-3m", "property": "the electronic and static permittivities, Born charges and optical vibrations at Γ", "method": {"name": "the dielectric response, starting from the crystal as relaxed in PBE", "program": "our DFT code", "as_run": ["Our DFT code calculated the response to a field and the vibrations at Γ by perturbation theory in PBE, for the relaxed crystal."], "in_general": "Perturbation theory gives the electronic permittivity and, except in most magnets, the Born charges. Where it can't take the ground state's functional, another stands in. Harmonic vibrations give the ions' part. Against measurements, r²SCAN's electronic permittivity was typically 5% off (HSE06's 2%), at worst 31% high or 66% low, and the top frequency 3%. Across 120 crystals, r²SCAN's static permittivity was typically 4% off below 20, and 21% above. Our DFT code gives the electrons' response and force constants. A repeat uses VASP. Our own scripts take slopes where runs give only forces or Berry phases, impose symmetry and sum rules, find the modes, and apply Gonze and Lee's formulas.", "caveats": ["In our tests r²SCAN's ε∞ was 7% above measurement in GaAs, but 29% in Cu₂O, whose band edge has d states."]}, "notes": ["Our DFT code calculated the response to a field and the vibrations at Γ by perturbation theory in PBE, for the relaxed crystal."], "caution": "Some of these results are doubtful; see the notes after them.", "values": {"electronic_permittivity": null, "static_permittivity": null, "refractive_index": null, "birefringence": null, "lowest_optical_vibration_at_Γ_in_cm⁻¹": null, "highest_vibration_at_Γ_without_the_longitudinal_shift_in_cm⁻¹": null, "highest_vibration_at_Γ_with_the_longitudinal_shift_in_cm⁻¹": null}, "structure": {"cell": {"a": 4.333, "c": 31.762}, "sites": [["Sb", "6c", 0, 0, 0.3961], ["Te", "3a", 0, 0, 0], ["Te", "6c", 0, 0, 0.217]], "relaxed_in": "PBE", "starting_structure": "a measured one from the Crystallography Open Database"}, "notes_on_the_results": {"notes": ["This tool's values are printed only as calculated, and are too unsure to count as results. In PBE the least direct gap is only 0.26 eV, which is under the limit that we set for relying on the response to a field.", "Electronic permittivity ε∞, with the ions held: 42.20 in the plane of a and b and 22.68 along c, with a mean of 35.69. Well below the gap and above the vibrations, the mean gives a refractive index of 5.974, and the birefringence is 1.734, with the lower index for a field along c. In PBE, whose gaps are usually too narrow, the least direct gap is only 0.26 eV, so the index and the figures that follow from it may be too large. In our tests r²SCAN's ε∞ was 7% above measurement in GaAs, but 29% in Cu₂O, whose band edge has d states.", "Born charges in e, as means over directions: Sb +6.38 (principal values +2.43, +8.35 and +8.35), Te1 −5.26 (principal values −6.12, −6.12 and −3.56), Te2 −3.74 (principal values −5.29, −5.29 and −0.65).", "Static permittivity, with the ions free and the cell held: 165 in the plane of a and b and 26.2 along c, with a mean of 118. Of the 82.8 that the ions add to the mean, 81.3 comes from the vibration at 66 cm⁻¹ (kinetic energy 60% Sb and 40% Te). The polar vibrations' mean frequency, weighted by what each adds and taken over inverse squares, is 66 cm⁻¹.", "Optical vibrations at Γ, without the longitudinal shift, in cm⁻¹: 44 (×2), 62, 66* (×2), 97* (×2), 107*, 109 (×2), 149*, 164. Those marked * are infrared-active. The lowest one's kinetic energy is 55% Sb and 45% Te, and the highest one's 65% Sb and 35% Te. With the field that a long polar wave brings, the polar vibrations reach 154 cm⁻¹ at most, so the highest frequency is still the 164 of one that isn't polar."], "on_the_method": {"caveats": ["This tool's values are printed only as calculated, and are too unsure to count as results.", "In PBE, whose gaps are usually too narrow, the least direct gap is only 0.26 eV, so the index and the figures that follow from it may be too large."]}}, "run_times": {"this_calculation": ["Our DFT code, PBE DFPT Γ-point phonons, permittivity and Born charges with their ground state (5 atoms, 338 k-points, 10,800-point k-mesh for the field's response in a reduced basis): 25 min on 32 vCPUs (AMD EPYC)."]}}